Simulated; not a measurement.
{"formula": "KBaB5O9", "space_group": "P2_1/c", "property": "relaxed structure and ground state", "method": {"name": "PBEsol", "program": "VASP 6.6.1", "in_general": "The crystal is relaxed with density functional theory in VASP, a plane-wave PAW code, using PBEsol, a GGA functional, with spin. DFT starts from a learned potential's guess (PET-MAD or PET-OMat) where that lies near the starting structure, and from the starting structure too where the guess goes far. A few collinear magnetic orders are tried wherever a moment survives, and the relaxation keeps the starting symmetry unless such an order lowers it. All this is at 0 K, for perfectly ordered crystals, without zero-point energy, spin–orbit coupling, a Hubbard U or long-range dispersion forces. VASP gives the energies, forces and stresses, and our own optimiser moves the atoms and the cell, with the stress corrected for the finite cutoff."}, "structure": {"cell": {"a": 6.677, "b": 14.488, "c": 8.495, "beta": 104.62}, "sites": [["K", "4e", 0.0324, 0.086, 0.3396], ["Ba", "4e", 0.4071, 0.7297, 0.4482], ["B", "4e", 0.047, 0.154, 0.8589], ["B", "4e", 0.0852, 0.2437, 0.6165], ["B", "4e", 0.2943, 0.5612, 0.7279], ["B", "4e", 0.3337, 0.1157, 0.7292], ["B", "4e", 0.4213, 0.5491, 0.1789], ["O", "4e", 0.0064, 0.1854, 0.0132], ["O", "4e", 0.0159, 0.7302, 0.763], ["O", "4e", 0.0875, 0.5735, 0.6965], ["O", "4e", 0.2475, 0.1885, 0.6022], ["O", "4e", 0.2629, 0.1316, 0.8741], ["O", "4e", 0.2833, 0.0248, 0.6555], ["O", "4e", 0.3616, 0.6373, 0.1563], ["O", "4e", 0.3665, 0.0275, 0.2666], ["O", "4e", 0.4345, 0.6317, 0.7274]], "relaxed_in": "PBEsol", "starting_structure": "a measured one from the Crystallography Open Database", "before_relaxation": {"space_group": "P2_1/c", "cell": {"a": 6.668, "b": 14.511, "c": 8.419, "beta": 105.09}, "sites": [["K", "4e", 0.0321, 0.0855, 0.3367], ["Ba", "4e", 0.4094, 0.7298, 0.4426], ["B", "4e", 0.044, 0.1542, 0.8642], ["B", "4e", 0.084, 0.2439, 0.6209], ["B", "4e", 0.295, 0.5611, 0.7278], ["B", "4e", 0.335, 0.1143, 0.7321], ["B", "4e", 0.42, 0.5474, 0.1748], ["O", "4e", 0.0111, 0.1848, 0.0195], ["O", "4e", 0.0153, 0.7304, 0.7581], ["O", "4e", 0.0897, 0.5746, 0.6933], ["O", "4e", 0.2464, 0.1877, 0.6057], ["O", "4e", 0.2609, 0.1304, 0.878], ["O", "4e", 0.2828, 0.0259, 0.6571], ["O", "4e", 0.362, 0.6354, 0.1487], ["O", "4e", 0.3672, 0.0254, 0.271], ["O", "4e", 0.4356, 0.6317, 0.7207]]}}, "values": {"volume_Å3_per_atom": 12.42, "density_g_per_cm3": 3.13, "formation_energy_eV_per_atom": -2.62, "band_gap_eV": 5.12, "least_direct_gap_eV": 5.14, "magnetic_order": "none"}, "measured": ["Measured at an unlisted temperature: a = 6.668 Å, b = 14.511 Å, c = 8.419 Å and β = 105.09° (Mutailipu et al., Inorganic Chemistry, 2016; COD 4348978). The relaxed volume is 1.1% larger. In the measured cell, the relaxed fractional coordinates put every atom within 0.07 Å of its measured place."], "notes_on_the_results": {"notes": ["Relaxed KBaB₅O₉: space group P2_1/c, 64 atoms in the primitive cell, 12.42 Å³ per atom, 3.13 g/cm³", "Neighbours: K has 8 O at 2.60 to 3.09 Å [1 more O at 3.65 Å]. Ba has 8 O at 2.68 to 2.93 Å [distorted BaO₈ hexagonal bipyramid]. B1 and B4 have 4 O at 1.44 to 1.52 Å. B2, B3 and B5 have 3 O at 1.34 to 1.41 Å. O1, O2 and O4 have 2 B at 1.37 to 1.51 Å (121 to 132° apart), 1 Ba at 2.72 to 2.93 Å and 1 K at 2.76 to 3.09 Å. O3 and O8 have 2 B at 1.35 to 1.47 Å (123 to 133° apart) and 1 K at 2.60 to 2.68 Å. O5 has 2 B at 1.44 and 1.45 Å (119° apart) and 1 Ba at 2.73 Å. O6 has 2 B at 1.39 and 1.46 Å (124° apart) and 2 K at 2.66 and 2.92 Å. O7 has 1 B at 1.34 Å, 2 Ba at 2.68 and 2.77 Å and 1 K at 2.74 Å. O9 has 2 B at 1.39 and 1.52 Å (122° apart) and 2 Ba at 2.73 and 2.78 Å. The shortest K–B distance is 3.04 Å, Ba–B 3.22 Å, K–K 3.80 Å and K–Ba 3.91 Å.", "Formation energy: −2.620 eV per atom, from bcc K (space group Im-3m), bcc Ba (space group Im-3m), α-rhombohedral B (space group R-3m) and O₂ molecules.", "Magnetism: no moments survive from a start with parallel spins.", "Band gap (PBEsol): 5.12 eV, indirect, from a point near k = (0.22, 0, 0.22) to Γ. The least direct gap is 5.14 eV, at Γ. Here k is in the reciprocal axes of the conventional cell."]}, "run_times": {"this_calculation": ["The learned potential PET-MAD, first guess at the structure, which DFT may not use (64 atoms): 30 s on 4 vCPUs (AMD EPYC).", "VASP, PBEsol single point, 2 runs (64 atoms): 5.6 min (8 k-points, spin-polarised, light settings) and 9.4 min (24 k-points) on 32 vCPUs (AMD EPYC).", "The learned potential PET-OMat, finite-difference Hessian to precondition DFT's relaxation (64 atoms): 33 s on 4 vCPUs (AMD EPYC).", "VASP, PBEsol relaxation (64 atoms, 8 k-points, 5 steps): 19 min on 32 vCPUs (AMD EPYC).", "VASP, PBEsol single point with band energies (64 atoms, 12 k-points, bands at 72 k-points): 29 min on 32 vCPUs (AMD EPYC).", "Together these used 33 vCPU-hours."]}}